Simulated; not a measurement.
{"formula": "Zn2NI", "space_group": "Pnma", "property": "band gap", "method": {"name": "HSE06, without phonons or spin–orbit coupling, but for the values that name the coupling", "program": "dft", "known_error": "In our tests on 150 semiconductors to which it gave 1 to 4 eV, HSE06 missed the measured gap by 0.3 eV on average, and was up to about 1 eV too narrow in ionic ones."}, "notes": ["HSE06's band edges were sought on its k-mesh, at points where the ground state's bands lie at or near their edges, and where its own levels pointed to a narrower gap. So a place that symmetry doesn't fix is usually taken from those bands, and is only rough.", "The change that spin–orbit coupling makes to the gap is from HSE06 made self-consistent with it.", "In our tests on 16 gaps under 4 eV, HSE06 with the coupling was 0.2 eV narrower than measured on average, and it can be 1 eV narrower in an ionic crystal.", "Coordinates of k are in the reciprocal axes of the conventional cell."], "values": {"band_gap_eV": 2.93, "gap_type": "indirect", "valence_top_at": "near k = (0, 0.4, 0)", "conduction_bottom_at": "Γ", "least_direct_gap_eV": 2.99, "least_direct_gap_at": "Γ", "band_gap_with_spin_orbit_eV": 2.77, "least_direct_gap_with_spin_orbit_eV": 2.85}, "structure": {"cell": {"a": 6.378, "b": 6.252, "c": 7.952}, "sites": [["Zn", "4a", 0, 0, 0], ["Zn", "4c", 0.1564, 0.25, 0.2992], ["N", "4c", 0.4434, 0.25, 0.3734], ["I", "4c", 0.4174, 0.25, 0.8827]], "relaxed_in": "r²SCAN", "starting_structure": "a calculated one from the Materials Project"}, "ground_state": {"method": "r²SCAN", "program": "dft", "energy_above_hull_meV_per_atom": 0, "band_gap_eV": 2.31, "band_gap_with_spin_orbit_eV": 2.18, "magnetic_order": "none"}, "run_times": {"this_property": ["HSE06 single point with band energies, 2 runs (16 atoms): 31 s (36 k-points, bands at 7 k-points) and 35 s (3×3×3 k-mesh, bands at 2 k-points) on 16 vCPUs (AMD EPYC).", "HSE06+SOC single point with band energies (16 atoms, 3×3×3 k-mesh, bands at 2 k-points): 1.9 min on 32 vCPUs (AMD EPYC).", "Together these used 80 vCPU-minutes."]}}